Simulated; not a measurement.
{"material": "amorphous Hf₅₃Al₃₆Sr₁₁ oxide", "family": "amorphous high-κ oxides", "design": {"base": "Hf", "second": "Al", "second_percent": 36, "third": "Sr", "third_percent": 11, "fourth": null, "fourth_percent": 0, "nitrogen": 0}, "nominal_atomic_percent": {"Al": 13.28, "Hf": 19.56, "O": 63.1, "Sr": 4.06}, "method": "One cell of this glass, which learned potentials quenched from the melt and DFT then relaxed. One cell's values scatter about the glass's. Springs kept the hot anions from pairing. So fast a quench leaves more disorder than a real glass has, and the composition may really crystallise or unmix. VASP then calculated the cells in r²SCAN+rVV10 at one k-point, without spin. A cell counts as relaxed if no force is over 0.15 eV/Å. A learned potential proposes how the ions follow a strain or a field, and directions in which it slides are pinned. That can leave one cell's modulus a fifth too high. The moduli are Voigt's averages, an upper bound. Neighbours are counted within 1.32 times the cation's usual distance to its three nearest anions, and their means are over the cations. The mean bond length averages each kind of bond's median. The formation energy is from the elements' crystals and molecules, whose runs had their own cutoff and k-meshes, with no correction. The electrons' responses are plain r²SCAN's. The spectrum is of independent electrons on a finer mesh, with the empty bands raised by HSE06's shift. Tauc's line is fitted where α is 30,000 to 200,000 per cm, and no gap is given where it ends well below the cells' lowest transitions. The index is at 633 nm, from ε∞ in a finite field, with that spectrum's dispersion.", "check_against_measurements": {"summary": "Against measurements on dense films and bulk glasses of oxides and oxynitrides, this method's mean error, and its root-mean-square error in a change, were: density 1% low and 5% (45 cases); Young's modulus 18% low and 21% (29 cases); index 1% high and 3% (34 cases); dielectric constant κ 3% low and 37% (76 cases); Tauc gap 13% low and 23% (31 cases, and 1 with no value). Over amorphous materials of all sorts, they were 1% high and 2% for 50 bond lengths, and 1% high and 13% for 53 coordination numbers. No formation energy or thermal conductivity was compared.", "properties": {"density": {"bar": "met", "least_change_taken_as_resolved": "12%"}, "Young's modulus": {"bar": "missed, with an error in a change of 21% (23% among films), against a bar of 11% and 64% for predicting no change", "least_change_taken_as_resolved": "26%"}, "refractive index": {"bar": "missed, with an error in a change of 4.1% among films, against a bar of 3.5% and 19% for predicting no change", "least_change_taken_as_resolved": "7%"}, "dielectric constant κ": {"bar": "missed, with an error in a change of 37% (45% among films), against a bar of 15% and 90% for predicting no change", "least_change_taken_as_resolved": "57%"}, "Tauc gap": {"bar": "missed, with an error in a change of 23%, against a bar of 9% and 39% for predicting no change", "least_change_taken_as_resolved": "26%"}, "mean bond length": {"bar": "missed, with an error in a change of 2.7% among films, against a bar of 2% and 22% for predicting no change", "least_change_taken_as_resolved": "4%"}, "mean coordination number": {"bar": "missed, with an error in a change of 13% (15% among films), against a bar of 10% and 69% for predicting no change", "least_change_taken_as_resolved": "17%"}}}, "atoms_in_the_cell": {"Al": 12, "Hf": 19, "O": 61, "Sr": 5}, "density_g_per_cm3": 6.973, "youngs_modulus_gpa": 131.62, "mean_coordination": 6.028, "mean_bond_length_angstrom": 2.141, "formation_energy_ev_per_atom": -3.533, "bulk_modulus_gpa": 106.609, "shear_modulus_gpa": 50.849, "failures": [], "structure_from_the_learned_potential": {"cubic_cell_side_angstrom": 10.684, "positions_angstrom": {"Al": [[9.428, 10.117, 2.282], [0.173, 0.897, 6.17], [4.359, 4.921, 9.397], [0.79, 5.749, 2.341], [5.685, 3.822, 4.472], [2.461, 10.554, 4.99], [2.734, 6.519, 0.532], [7.901, 0.128, 4.372], [3.004, 3.746, 2.003], [5.005, 8.014, 0.529], [0.811, 4.617, 9.009], [0.845, 5.786, 5.582]], "Hf": [[10.529, 1.643, 9.085], [6.723, 10.487, 0.497], [1.588, 9.956, 8.094], [6.055, 5.061, 1.023], [6.105, 2.285, 9.229], [7.877, 10.177, 7.64], [8.367, 5.206, 3.714], [6.1, 8.126, 3.301], [0.444, 3.113, 4.143], [8.753, 3.541, 6.509], [8.474, 4.392, 9.427], [9.898, 6.958, 7.745], [4.661, 10.134, 8.64], [3.119, 2.107, 10.231], [3.374, 5.748, 4.241], [5.338, 0.273, 5.728], [8.756, 2.258, 1.593], [2.645, 6.831, 7.861], [0.317, 8.5, 4.229]], "O": [[1.198, 3.964, 2.428], [2.435, 5.496, 9.584], [0.483, 10.58, 9.748], [4.013, 0.173, 4.215], [2.538, 6.709, 5.908], [4.549, 7.341, 4.061], [8.301, 9.481, 1.077], [1.931, 9.419, 3.76], [0.958, 5.521, 7.438], [6.548, 4.352, 2.891], [10.201, 0.923, 1.761], [5.473, 9.484, 1.762], [8.524, 8.336, 7.996], [9.286, 3.388, 3.082], [7.433, 6.928, 4.219], [1.26, 6.553, 3.867], [4.147, 3.206, 8.795], [4.963, 0.893, 10.335], [5.957, 9.404, 7.14], [10.084, 5.696, 9.517], [1.459, 1.448, 4.821], [9.343, 2.759, 10.39], [4.269, 3.754, 0.611], [3.262, 8.205, 0.619], [1.372, 3.019, 9.728], [9.78, 2.119, 5.449], [7.33, 4.217, 5.296], [8.376, 5.462, 7.567], [8.017, 5.043, 0.626], [5.781, 9.013, 9.955], [3.273, 8.684, 8.294], [7.535, 0.629, 5.989], [4.63, 6.239, 10.638], [4.427, 5.967, 7.976], [2.766, 1.922, 1.491], [4.013, 3.687, 3.453], [1.809, 4.286, 5.104], [5.343, 1.196, 7.681], [10.144, 3.541, 8.099], [6.251, 4.384, 9.664], [2.884, 0.305, 9.347], [3.371, 10.631, 6.613], [9.745, 6.057, 2.637], [7.366, 0.398, 9.294], [4.764, 4.946, 5.463], [6.265, 7.048, 1.538], [7.725, 0.83, 2.758], [9.988, 4.718, 5.154], [0.825, 8.048, 8.366], [7.661, 2.895, 8.1], [9.659, 0.476, 7.554], [0.873, 9.904, 6.021], [5.542, 2.146, 4.984], [3.069, 5.619, 2.099], [1.012, 6.57, 0.852], [6.933, 1.989, 0.614], [6.474, 9.768, 4.377], [10.585, 8.787, 2.251], [1.242, 1.409, 7.533], [9.38, 9.923, 4.121], [10.383, 7.233, 5.824]], "Sr": [[3.295, 2.774, 6.434], [4.993, 1.477, 2.586], [9.4, 7.309, 0.628], [1.83, 10.022, 1.327], [6.282, 6.587, 6.566]]}}, "structure_relaxed_by_dft": {"cubic_cell_side_angstrom": 10.689, "positions_angstrom": {"Al": [[9.432, 10.141, 2.299], [0.167, 0.892, 6.166], [4.36, 4.914, 9.418], [0.793, 5.757, 2.344], [5.688, 3.829, 4.464], [2.462, 10.55, 4.995], [2.731, 6.529, 0.529], [7.916, 0.139, 4.392], [3.004, 3.751, 1.998], [5.011, 8.023, 0.537], [0.812, 4.611, 9.01], [0.854, 5.78, 5.588]], "Hf": [[10.522, 1.644, 9.079], [6.728, 10.493, 0.488], [1.59, 9.961, 8.096], [6.057, 5.073, 1.022], [6.108, 2.281, 9.228], [7.877, 10.172, 7.639], [8.378, 5.208, 3.731], [6.099, 8.141, 3.308], [0.444, 3.109, 4.139], [8.754, 3.53, 6.514], [8.477, 4.401, 9.432], [9.908, 6.954, 7.747], [4.659, 10.135, 8.642], [3.124, 2.102, 10.233], [3.374, 5.751, 4.235], [5.334, 0.274, 5.728], [8.771, 2.253, 1.598], [2.644, 6.831, 7.871], [0.318, 8.495, 4.235]], "O": [[1.2, 3.97, 2.428], [2.43, 5.497, 9.597], [0.47, 10.591, 9.752], [4.014, 0.158, 4.214], [2.54, 6.705, 5.917], [4.548, 7.351, 4.066], [8.328, 9.517, 1.06], [1.944, 9.398, 3.77], [0.964, 5.515, 7.441], [6.56, 4.351, 2.884], [10.231, 0.941, 1.788], [5.483, 9.495, 1.761], [8.533, 8.333, 7.993], [9.296, 3.402, 3.078], [7.436, 6.938, 4.217], [1.269, 6.543, 3.874], [4.147, 3.204, 8.803], [4.962, 0.895, 10.331], [5.958, 9.413, 7.14], [10.095, 5.697, 9.518], [1.46, 1.439, 4.82], [9.343, 2.763, 10.399], [4.251, 3.769, 0.585], [3.267, 8.213, 0.626], [1.372, 3.017, 9.717], [9.783, 2.115, 5.444], [7.331, 4.209, 5.295], [8.379, 5.457, 7.57], [8.015, 5.093, 0.613], [5.781, 9.012, 9.96], [3.277, 8.687, 8.28], [7.528, 0.643, 6.004], [4.631, 6.246, 10.648], [4.425, 5.961, 7.993], [2.777, 1.934, 1.493], [4.027, 3.706, 3.442], [1.809, 4.277, 5.104], [5.332, 1.196, 7.683], [10.144, 3.546, 8.099], [6.25, 4.376, 9.677], [2.883, 0.3, 9.347], [3.367, 10.64, 6.617], [9.758, 6.068, 2.654], [7.349, 0.391, 9.285], [4.766, 4.952, 5.463], [6.256, 7.059, 1.551], [7.765, 0.816, 2.761], [9.997, 4.71, 5.165], [0.826, 8.052, 8.363], [7.67, 2.89, 8.111], [9.653, 0.484, 7.548], [0.869, 9.902, 6.024], [5.539, 2.149, 4.975], [3.065, 5.625, 2.094], [1.011, 6.585, 0.855], [6.94, 1.974, 0.617], [6.488, 9.785, 4.377], [10.579, 8.798, 2.265], [1.231, 1.402, 7.533], [9.393, 9.934, 4.142], [10.393, 7.221, 5.826]], "Sr": [[3.294, 2.78, 6.448], [4.991, 1.471, 2.591], [9.418, 7.328, 0.634], [1.834, 10.022, 1.348], [6.276, 6.594, 6.579]]}}, "run_times": ["melt and quench on the learned potential PET-MAD-S 1.6 (with VASP's single points, to correct its pressure), 6 runs (97 to 103 atoms): 6,100 to 6,640 s each on 4 vCPUs (AMD EPYC).", "r²SCAN+rVV10 relaxation in VASP, 6 runs (97 to 103 atoms): 295 to 788 s each on 16 vCPUs (AMD EPYC, Intel Xeon).", "r²SCAN response to a field in VASP, 4 runs (98 to 103 atoms): 686 to 1,016 s each on 16 vCPUs (AMD EPYC, Intel Xeon).", "r²SCAN+rVV10 force constants in VASP, 4 runs (98 to 103 atoms): 465 to 1,024 s each on 16 vCPUs (AMD EPYC, Intel Xeon).", "r²SCAN+rVV10 elastic constants in VASP, 6 runs (97 to 103 atoms): 842 to 1,842 s each on 16 vCPUs (AMD EPYC, Intel Xeon).", "HSE06 levels in VASP, 4 runs (98 to 103 atoms): 140 to 196 s each on 16 vCPUs (AMD EPYC, Intel Xeon).", "r²SCAN optical spectrum in VASP, 4 runs (98 to 103 atoms): 536 to 745 s each on 16 vCPUs (Intel Xeon)."]}